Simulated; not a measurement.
{"formula": "Y3Ag3Zn8", "space_group": "Immm", "property": "electric field gradients and quadrupole couplings", "method": {"name": "r²SCAN", "program": "dft", "known_error": "In our tests on 74 crystals, 83 quadrupole couplings of various elements lay typically 10% from the measured ones, and within 25% four times in five, though small ones can be far off."}, "notes": ["The gradients are for atoms at rest. Vzz is the tensor's principal value of largest size. A coupling is the size of eQVzz/h, for the isotope's tabulated quadrupole moment Q (Stone, IAEA, INDC(NDS)-0833, 2021). A site's number counts its element's sites in the structure's order."], "caution": "Some of these results are doubtful; see the notes after them.", "structure": {"cell": {"a": 4.365, "b": 8.859, "c": 13.181}, "sites": [["Y", "2a", 0, 0, 0], ["Y", "4i", 0, 0, 0.2999], ["Ag", "2d", 0.5, 0, 0.5], ["Ag", "4h", 0, 0.2067, 0.5], ["Zn", "8l", 0, 0.2766, 0.138], ["Zn", "8l", 0, 0.3613, 0.3314]], "relaxed_in": "r²SCAN", "starting_structure": "a calculated one from the Alexandria database"}, "values": {"sites": {"Y1": {"Vzz_1e21_V_per_m2": -6.67, "asymmetry": 0.38}, "Y2": {"Vzz_1e21_V_per_m2": 3.64, "asymmetry": 0.22}, "Ag1": {"Vzz_1e21_V_per_m2": -2.23, "asymmetry": 0.8}, "Ag2": {"Vzz_1e21_V_per_m2": 5.92, "asymmetry": 0.79}, "Zn1": {"Vzz_1e21_V_per_m2": -2.35, "asymmetry": 0.89, "Vzz_axis": "along a", "isotope": "67Zn", "quadrupole_coupling_size_MHz": 6.93, "highest_NQR_line_MHz": 1.87}, "Zn2": {"Vzz_1e21_V_per_m2": 3.33, "asymmetry": 0.57, "Vzz_axis": "at 52° to its shortest bond (to Zn)", "isotope": "67Zn", "quadrupole_coupling_size_MHz": 9.82, "highest_NQR_line_MHz": 2.79}}}, "ground_state": {"method": "r²SCAN", "program": "dft", "energy_above_hull_meV_per_atom": 17, "magnetic_order": "none"}, "notes_on_the_results": {"notes": ["At Y1, Y2, Ag1 and Ag2, a coarser mesh of k-points may change the gradient by up to a quarter, or by 0.04 × 10²¹ V/m² where it is small.", "Where the asymmetry is near 1, Vzz's sign and axis say little."]}, "run_times": {"this_property": ["r²SCAN single point with electric field gradients, 2 runs (14 atoms): 12 s (400 k-points) and 24 s (768 k-points) on 16 vCPUs (AMD EPYC)."]}}